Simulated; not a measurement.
{"formula": "CsAgBiBr5", "space_group": "C2/c", "property": "Bader charges", "method": {"name": "r²SCAN+rVV10, with Bader's analysis of the density", "program": "our DFT code", "known_error": "In our tests on over 100 crystals, our DFT code's and VASP's mean charges of an element differed by 0.01 e in the median, and by about 0.3 e at most, in perchlorates, where our DFT code's match a calculation with all the electrons."}, "notes": ["A Bader charge is not an oxidation state: in a salt it's usually smaller, and in an alloy it also counts how the atoms share the space.", "Our own script averages the atoms' charges, and gives any maximum of the density on a bond between two like atoms of a non-metal or metalloid to those atoms.", "The values leave out spin–orbit coupling.", "The remaining notes are on the crystal's structure and ground state.", "r²SCAN+rVV10 puts Cu's and Ag's filled d levels too high, so such a compound's gap is typically 1 to 2 eV too narrow, and can close.", "With spin–orbit coupling a gap in r²SCAN+rVV10 is usually too narrow, so it needn't be nearer the real one than the gap without."], "structure": {"cell": {"a": 9.159, "b": 12.842, "c": 10.533, "beta": 108.25}, "sites": [["Cs", "4e", 0, 0.3625, 0.25], ["Ag", "4e", 0, 0.6805, 0.25], ["Bi", "4a", 0, 0, 0], ["Br", "4e", 0, 0.0846, 0.25], ["Br", "8f", 0.1123, 0.2029, 0.5925], ["Br", "8f", 0.1918, 0.4256, 0.9597]], "relaxed_in": "r²SCAN+rVV10", "starting_structure": "a calculated one from the Alexandria database"}, "values": {"mean_charges_e": {"Cs": 0.86, "Ag": 0.5, "Bi": 1.53, "Br": -0.58}, "mean_basin_volumes_Å3": {"Cs": 39.2, "Ag": 25.3, "Bi": 22.2, "Br": 40.5}}, "ground_state": {"method": "r²SCAN+rVV10", "program": "our DFT code", "energy_above_hull_meV_per_atom": 57, "magnetic_order": "none"}, "run_times": {"this_property": ["Our DFT code, r²SCAN+rVV10 single point with Bader charges (16 atoms, 63 k-points): 21 s on 16 vCPUs (Intel Xeon)."]}}